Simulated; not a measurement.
{"formula": "Cd4TeSe3", "space_group": "R3m", "property": "point defect", "of": {"defect": "Co on Cd's site", "site": ["Cd", "3a", 0, 0, 0]}, "method": {"name": "HSE06 supercell at one k-point, with the atoms held where r²SCAN+rVV10 left them after a search in PBEsol, and corrected for its size", "program": "VASP 6.6.1, with our DFT code for the band gap and the permittivities, and pydefect 0.10.1 for the correction", "known_error": "Twelve levels of V to Ni in five semiconductors, none an oxide or halide, lay 0.2 eV too near the valence band on average and up to 0.75."}, "notes": ["Where Co has a partly filled d or f shell, its levels are less sure, since its structures and spins are r²SCAN's, and a hybrid too can misplace such a shell.", "The remaining notes are on the crystal's structure and ground state.", "The ground state's two gaps alone don't show whether spin–orbit coupling has inverted the bands.", "With spin–orbit coupling a gap in r²SCAN+rVV10 is usually too narrow, unless the bands are inverted, so it needn't be nearer the real one than the gap without."], "caution": "Some of these results are doubtful; see the notes after them.", "structure": {"cell": {"a": 4.388, "c": 42.991}, "sites": [["Cd", "3a", 0, 0, 0], ["Cd", "3a", 0, 0, 0.2419], ["Cd", "3a", 0, 0, 0.4943], ["Cd", "3a", 0, 0, 0.747], ["Te", "3a", 0, 0, 0.3074], ["Se", "3a", 0, 0, 0.0612], ["Se", "3a", 0, 0, 0.5559], ["Se", "3a", 0, 0, 0.8085]], "relaxed_in": "r²SCAN+rVV10", "starting_structure": "a calculated one from the Alexandria database"}, "values": {"host_band_gap_eV": 0.92, "stable_charges": [0], "transition_levels": []}, "ground_state": {"method": "r²SCAN+rVV10", "program": "our DFT code", "energy_above_hull_meV_per_atom": 14, "magnetic_order": "none"}, "notes_on_the_results": {"notes": ["Charges from +3 to −1 were calculated, in a supercell of 56 atoms whose images lie 11.6 Å apart. There, at one mean-value k-point, away from Γ, VASP relaxed 25 defect structures with PBEsol, and then, with r²SCAN+rVV10, the best at each charge that the defect held. A relaxation stops, often at its first step in the second functional, once it is predicted to gain under 4 meV more in the first or 8 meV in the second, and that gain is counted. One that runs out of steps may have up to 50 meV left. The size correction (after Kumagai and Oba) uses a static permittivity of 9.8 to 10.0 by axis, from our DFT code's perturbation theory with r²SCAN. That functional gives this crystal a direct gap of only 0.53 eV, so the permittivity is a rough one, from a coarse k-mesh that avoids the points of high symmetry. Of three sites it is on the one that is lowest at a charge of +1, by 0.98 and 1.05 eV in PBEsol. Its other charges were started only there, and on another site its levels may differ. Of the four sites that Cd has, only three were calculated.", "VASP then ran HSE06 on three of the defect's structures and on the perfect cell, with the atoms held. Those are the states that were stable in r²SCAN or might become so, and the hybrid hasn't tested any other charge. The valence-band top is the perfect cell's highest level, moved by r²SCAN's step from its k-point to the true top, and the gap of 0.9 eV is HSE06's by our DFT code. These values leave out spin–orbit coupling, which narrows the ground state's gap by 0.26 eV.", "The defect is neutral at every Fermi level, with no level found in the gap. No positive state was found to be stable in the gap (though the crossing (+1/0) lies only 0.27 eV inside the valence band). No negative state was found to be stable in the gap.", "Counting from the valence-band top, the study from r²SCAN+rVV10's energies, in the same gap, has no level in the gap.", "At a charge of 0, with three unpaired electrons and 93% of the atoms' spin on one Co, it has 1 Se at 2.41 Å and 3 Te at 2.57 Å, where Cd had 1 Se at 2.63 Å and 3 Te at 2.77 Å.", "Places off the site weren't searched at a charge of +1, and so small an ion may lie lower at one. Only the nearest neighbours are listed, so longer bonds may be left out.", "The remaining notes are on the crystal's structure and ground state.", "Another structure of this formula, one from the Materials Project in space group Pmm2, lies 6 meV per atom below the crystal.", "In r²SCAN+rVV10, a gap as narrow as this crystal's is often half the real one, or less."]}, "run_times": {"this_property": ["Our DFT code, r²SCAN single point, 2 runs (8 atoms): 10 s (49 k-points) and 12 s (196 k-points) on 4 vCPUs (AMD EPYC).", "Our DFT code, r²SCAN single point with band energies, 3 runs (8 atoms): from 11 s (100 k-points, bands at 4 k-points) to 22 s (98 k-points, bands at 59 k-points) on 4 vCPUs (AMD EPYC), summing to 45 s.", "Our DFT code, HSE06 single point (8 atoms, 100 k-points): 40 min on 16 vCPUs (AMD EPYC).", "Our DFT code, r²SCAN DFPT permittivity and Born charges with their ground state (8 atoms, 49 k-points): 7.3 min on 4 vCPUs (AMD EPYC).", "Our DFT code, r²SCAN DFPT Γ-point phonons with their ground state (8 atoms, 49 k-points): 9.7 min on 16 vCPUs (AMD EPYC).", "pydefect, finite-size charge corrections, 32 runs: 2 to 4 s each on 4 vCPUs, summing to 78 s.", "Its runs, timed or not, include those on the perfect crystal, and the semilocal search for the defect's structures."]}}